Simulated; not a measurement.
{"formula": "Ni3Ge", "space_group": "Pm-3m", "property": "surface energy and work function", "of": {"face": "(1 1 0)", "terminations": ["NiGe, with 2 Ni at 1.25 Å beneath it as cut", "2 Ni, with NiGe at 1.25 Å beneath it as cut"]}, "method": {"name": "r²SCAN on a slab", "program": "dft", "known_error": "In our r²SCAN tests, work functions were 0.2 eV too low on average and up to 0.7 (37 faces of 16 crystals), and five elements' mean surface energies within 21% of measurement; compounds' are untested."}, "notes": ["The slab was started in the crystal's magnetic order, and no other was tried at the face.", "The surface stress is rough: in our test on one face of a metal, it went from 0.8 to 1.9 N/m with the mesh and the thickness.", "The cut breaks 34.0 Ni–Ge (2.50 Å) and 34.0 Ni–Ni (2.50 Å) bonds per nm², for the two new faces together.", "The slab's two sides differ, so its energy and stress are their means, and any pair of numbers is in the order of the terminations.", "The slab is bare and stoichiometric. A learned potential (PET-OMat) chose its cut and starting positions, from which r²SCAN relaxed it, with its middle held. A reconstruction may have been missed, and no other thickness was tried."], "caution": "The crystal's structure or ground state is in some doubt; see the notes after the results.", "values": {"mean_surface_energy_J_per_m2": 2.2, "work_function_eV": [4.6, 4.27], "mean_tensile_surface_stress_averaged_over_directions_N_per_m": 1.4, "outer_atoms_move_out_from_slab_middle_A": [{"Ni": -0.1, "Ge": -0.09}, {"Ni": -0.13}]}, "structure": {"cell": {"a": 3.533}, "sites": [["Ni", "3c", 0, 0.5, 0.5], ["Ge", "1a", 0, 0, 0]], "relaxed_in": "r²SCAN", "starting_structure": "a calculated one from the Materials Project", "slab": {"atoms": 20, "thickness_A": 12.5, "surface_cell": {"a": 3.53, "b": 5.0, "gamma": 90.0}}}, "ground_state": {"method": "r²SCAN", "program": "dft", "energy_above_hull_meV_per_atom": 0, "magnetic_order": "none"}, "notes_on_the_results": {"notes": ["Another cut of this face gives 2.15 J/m².", "Another cut of this face gives 2.18 J/m².", "The remaining notes are on the crystal's structure and ground state.", "Learned potentials relaxed some other structures of this formula and put them higher, and DFT didn't calculate them, so one may still be lower."]}, "run_times": {"this_property": ["The learned potential PET-OMat, first guess at the structure, which DFT may not use (4 atoms): 7 s on 4 vCPUs (AMD EPYC).", "The learned potential PET-OMat, screening and relaxations of candidate slabs, 3 runs (at most 96 atoms): from 22 s (1 face) to 1.7 min (8 faces) on 16 vCPUs, summing to 2.8 min.", "r²SCAN relaxation in a fixed cell, 5 runs (spin-polarised, cell with vacuum): from 93 s (12 atoms, 121 k-points, 4 steps) to 14 min (40 atoms, 48 k-points, 4 steps) on 16 vCPUs (AMD EPYC), summing to 31 min.", "r²SCAN single point, 5 runs (spin-polarised): from 78 s (12 atoms, 256 k-points, cell with vacuum) to 13 min (40 atoms, 88 k-points, cell with vacuum) on 16 vCPUs, summing to 28 min.", "r²SCAN single point, 6 runs (4 atoms, spin-polarised): from 5.2 min (4,864 k-points) to 17 min (4,576 k-points) on 4 vCPUs (Intel Xeon), summing to 55 min.", "r²SCAN single point, 2 runs (spin-polarised): 37 s (40 atoms, 88 k-points, cell with vacuum) and 1.8 min (8 atoms, 2,288 k-points) on one H100 GPU.", "Together these used 20 vCPU-hours and 2.4 min of an H100.", "These runs were for 5 cuts of its faces together."]}}